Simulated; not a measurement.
{"material": "amorphous Hf₅₅Zr₂₀Ti₁₅Al₁₀ oxide", "family": "amorphous high-κ oxides", "design": {"base": "Hf", "second": "Ti", "second_percent": 15, "third": "Zr", "third_percent": 20, "fourth": "Al", "fourth_percent": 10, "nitrogen": 0}, "nominal_atomic_percent": {"Al": 3.39, "Hf": 18.64, "O": 66.1, "Ti": 5.08, "Zr": 6.78}, "method": "The learned potential PET-MAD-S 1.6 cooled 6 melts of about 101 atoms (starting temperature 3900 to 4300 K) at 85 to 95 K/ps, with its pressure corrected to DFT's, to 45% of their starting temperature, and then to 300 K in a few ps. r²SCAN+rVV10 then relaxed each glass's atoms and volume at 0 K. Springs kept the hot anions from pairing. So fast a quench leaves more disorder than a real glass has, and the composition may really crystallise or unmix. VASP then calculated the cells in r²SCAN+rVV10 at one k-point, without spin. A cell counts as relaxed if no force is over 0.15 eV/Å. A learned potential proposes how the ions follow a strain or a field, and directions in which it slides are pinned. That can leave one cell's modulus a fifth too high. The moduli are Voigt's averages, an upper bound. Neighbours are counted within 1.32 times the cation's usual distance to its three nearest anions, and their means are over the cations. The mean bond length averages each kind of bond's median. The formation energy is from the elements' crystals and molecules, whose runs had their own cutoff and k-meshes, with no correction. The electrons' responses are plain r²SCAN's. The spectrum is of independent electrons on a finer mesh, with the empty bands raised by HSE06's shift. Tauc's line is fitted where α is 30,000 to 200,000 per cm, and no gap is given where it ends well below the cells' lowest transitions. The index is at 633 nm, from ε∞ in a finite field, with that spectrum's dispersion.", "check_against_measurements": {"summary": "Against measurements on dense films and bulk glasses of oxides and oxynitrides, this method's mean error, and its root-mean-square error in a change, were: density 1% low and 5% (45 cases); Young's modulus 18% low and 21% (29 cases); index 1% high and 3% (34 cases); dielectric constant κ 3% low and 37% (76 cases); Tauc gap 13% low and 23% (31 cases, and 1 with no value). Over amorphous materials of all sorts, they were 1% high and 2% for 50 bond lengths, and 1% high and 13% for 53 coordination numbers. No formation energy or thermal conductivity was compared.", "properties": {"density": {"bar": "met", "least_change_taken_as_resolved": "12%"}, "Young's modulus": {"bar": "missed, with an error in a change of 21% (23% among films), against a bar of 11% and 64% for predicting no change", "least_change_taken_as_resolved": "26%"}, "refractive index": {"bar": "missed, with an error in a change of 4.1% among films, against a bar of 3.5% and 19% for predicting no change", "least_change_taken_as_resolved": "7%"}, "dielectric constant κ": {"bar": "missed, with an error in a change of 37% (45% among films), against a bar of 15% and 90% for predicting no change", "least_change_taken_as_resolved": "57%"}, "Tauc gap": {"bar": "missed, with an error in a change of 23%, against a bar of 9% and 39% for predicting no change", "least_change_taken_as_resolved": "26%"}, "mean bond length": {"bar": "missed, with an error in a change of 2.7% among films, against a bar of 2% and 22% for predicting no change", "least_change_taken_as_resolved": "4%"}, "mean coordination number": {"bar": "missed, with an error in a change of 13% (15% among films), against a bar of 10% and 69% for predicting no change", "least_change_taken_as_resolved": "17%"}}}, "density_g_per_cm3": {"mean": 7.335, "standard_error": 0.039, "cells": 6}, "youngs_modulus_gpa": {"mean": 134.359, "standard_error": 6.564, "cells": 6}, "refractive_index": {"mean": 2.118, "standard_error": 0.013, "cells": 4}, "static_dielectric_constant": {"mean": 18.814, "standard_error": 0.662, "cells": 4}, "tauc_gap_ev": {"mean": 4.545, "standard_error": 0.045, "cells": 4}, "mean_coordination": {"mean": 6.131, "standard_error": 0.047, "cells": 6}, "mean_bond_length_angstrom": {"mean": 2.07, "standard_error": 0.005, "cells": 6}, "formation_energy_ev_per_atom": {"mean": -3.599, "standard_error": 0.005, "cells": 6}, "reuss_lower_bound_on_youngs_modulus_gpa": 117.575, "neighbours": {"Al": {"O": {"number": 4.4, "median_distance_angstrom": 1.797}}, "Hf": {"O": {"number": 6.447, "median_distance_angstrom": 2.111}}, "O": {"Al": {"number": 0.219, "median_distance_angstrom": 1.797}, "Hf": {"number": 1.828, "median_distance_angstrom": 2.111}, "Ti": {"number": 0.42, "median_distance_angstrom": 1.92}, "Zr": {"number": 0.674, "median_distance_angstrom": 2.143}}, "Ti": {"O": {"number": 5.452, "median_distance_angstrom": 1.92}}, "Zr": {"O": {"number": 6.61, "median_distance_angstrom": 2.143}}}, "spectrum": {"note": "Near and below the gap it includes the defect states that so fast a quench leaves.", "photon_energy_ev": [3.5, 4.0, 4.5, 5.0, 5.5, 6.0, 6.5, 7.0, 7.5], "epsilon_2": [0.0, 0.003, 0.012, 0.242, 0.929, 1.767, 2.271, 3.328, 4.257]}, "notes_on_the_results": {"remarks": ["HSE06's highest filled and lowest empty levels at Γ, which may be a defect's, lie 4.55, 4.63, 3.97, 4.65 eV apart in the cells. It puts the six levels on each side of the gap 1.26 eV further apart, on average, than r²SCAN does.", "Tauc's line is fitted to the cells' mean r²SCAN spectrum of independent electrons, raised by that much, where α is 30,000 to 200,000 cm⁻¹. α first reaches 10,000 cm⁻¹ at 4.80 eV and 100,000 cm⁻¹ at 5.50 eV.", "The cells' own indices are 2.096, 2.114, 2.156, 2.105, and those cells' mean density is 7.308 g/cm³."]}, "run_times": ["melt and quench on the learned potential PET-MAD-S 1.6 (with VASP's single points, to correct its pressure), 6 runs (98 to 103 atoms): 3,125 to 3,872 s each on 4 vCPUs (Intel Xeon).", "r²SCAN+rVV10 relaxation in VASP, 6 runs (98 to 103 atoms): 633 to 1,067 s each on 16 vCPUs (AMD EPYC).", "r²SCAN response to a field in VASP, 4 runs (101 to 103 atoms): 1,475 to 3,921 s each on 16 vCPUs (AMD EPYC).", "r²SCAN+rVV10 force constants in VASP, 4 runs (101 to 103 atoms): 771 to 2,013 s each on 16 vCPUs (AMD EPYC).", "r²SCAN+rVV10 elastic constants in VASP, 6 runs (98 to 103 atoms): 1,030 to 4,637 s each on 16 vCPUs (AMD EPYC, Intel Xeon).", "HSE06 levels in VASP, 4 runs (101 to 103 atoms): 250 to 510 s each on 16 vCPUs (AMD EPYC).", "r²SCAN optical spectrum in VASP, 4 runs (101 to 103 atoms): 1,307 to 1,828 s each on 16 vCPUs (AMD EPYC, Intel Xeon)."]}